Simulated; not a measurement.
{"formula": "Mn3Rh4Al", "space_group": "Pmmm", "property": "orbital make-up of the electronic states", "method": {"name": "r²SCAN, with Löwdin's projections of the states", "program": "our DFT code", "known_error": "In our tests on 61 crystals, our DFT code and VASP agreed within 0.05 eV on a centre and 1 point on a share nine times in ten, but another choice of orbitals often changes a share by 10 to 60% of itself, and typically moves a centre by 0.1 eV, or by 0.3 for an early metal's d and 0.7 for a metal's p."}, "notes": ["Our DFT code projects the states on free atoms' orbitals, made orthogonal by Löwdin's method, and our own script averages over energy, so counts and shares are approximate.", "A shell's centre is the mean energy of the middle 80% of its filled states, over all its element's atoms, and its marks are the means around their 10% and 90% points. Its count includes its share of the bonds, so a formally empty shell has one too.", "Energies are from the Fermi level, and states are counted down to −12 eV, or −17 for Al 3p. A shell may have gaps between its marks, so its centre is a mean and needn't be a level. Weight in a distant band can pull a mark far out, and the centre too.", "Densities of states are of both spins, and are converged to about 5%, except beside narrow peaks and in dips. Those at the Fermi level are averaged over about 0.1 eV, so beside a steep edge they take in its tail.", "The rest of the states lies in shells that aren't named, such as most elements' outer s, or in no orbital, as between the atoms. Most metals' empty p shells aren't projected on, so their neighbours' counts and shares take in part of that weight.", "The remaining notes are on the crystal's structure and ground state.", "r²SCAN can give a metal moments that are too large, or that the real one lacks, and can choose the wrong order.", "r²SCAN's large moments on Mn made several metals' volumes over 5% too large in our tests."], "structure": {"cell": {"a": 3.037, "b": 4.248, "c": 8.54}, "sites": [["Mn", "1a", 0, 0, 0], ["Mn", "2r", 0, 0.5, 0.2487], ["Rh", "1f", 0.5, 0.5, 0], ["Rh", "1h", 0.5, 0.5, 0.5], ["Rh", "2s", 0.5, 0, 0.2579], ["Al", "1c", 0, 0, 0.5]], "relaxed_in": "r²SCAN", "starting_structure": "a calculated one from the Alexandria database"}, "values": {"filled_shells": {"Mn 3d": {"electrons_per_atom": 5.5, "centre_eV": -2.64, "lower_mark_eV": -4.6, "upper_mark_eV": -0.9}, "Rh 4d": {"electrons_per_atom": 8.5, "centre_eV": -2.65, "lower_mark_eV": -4.7, "upper_mark_eV": -0.9}, "Al 3p": {"electrons_per_atom": 2.2, "centre_eV": -3.81, "lower_mark_eV": -6.4, "upper_mark_eV": -0.9}}, "states_at_the_fermi_level_per_eV_per_atom": 0.47, "mean_states_per_eV_per_atom_in_ranges_from_the_fermi_level": {"−1.5 to 0 eV": 1.11, "−0.3 to 0 eV": 0.61, "0 to 0.3 eV": 0.38, "0 to 1.5 eV": 0.34}, "shares_at_the_fermi_level_percent": {"Rh 4d": 53, "Mn 3d": 31, "Al 3p": 4, "the rest": 12}, "states_at_the_fermi_level_per_eV_per_atom_of_its_element": {"Mn 3d": 0.39, "Rh 4d": 0.49, "Al 3p": 0.15}}, "ground_state": {"method": "r²SCAN", "program": "our DFT code", "energy_above_hull_meV_per_atom": 0, "magnetic_order": "antiferromagnetic"}, "notes_on_the_results": {"notes": ["Within 1.5 eV of the Fermi level the density of states, per eV and atom and averaged over about 0.1 eV, is highest (2.06) at the lower end of that range. Within 1.5 eV of the Fermi level it is lowest (0.23) at +0.95 eV."]}, "run_times": {"this_property": ["Our DFT code, r²SCAN single point with density of states (16 atoms, 324 k-points, 1,408-point k-mesh for the density of states, spin-polarised): 2.2 min on 16 vCPUs (AMD EPYC)."]}}